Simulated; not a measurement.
{"formula": "Zn2Ti2SnO7", "space_group": "Cmc2_1", "property": "Mössbauer parameters", "of": {"nucleus": "119Sn"}, "method": {"name": "r²SCAN", "program": "dft", "known_error": "In our tests its isomer shifts missed 27 measured ones by 0.12 mm/s on average, and its splittings were typically a quarter off, and too large for tin(II)."}, "notes": ["The parameters are for atoms at rest. Velocities are for the γ ray of 23.87 keV. The splitting has the sign of eQVzz, for the excited level's tabulated quadrupole moment Q of −132 mb (Stone, IAEA, INDC(NDS)-0833, 2021).", "The isomer shift is against CaSnO₃ or SnO₂, from the density at the nucleus by a straight line that is fitted to the measured shifts of 27 sites. How well it ranks similar crystals hasn't been tested.", "Spin–orbit coupling is left out, which can move the gradients at and beside Sn. In our tests it moved some heavy elements' by next to nothing, and Bi's in Bi₂Se₃ by over half.", "The remaining notes are on the crystal's structure and ground state.", "The gap in r²SCAN is typically 20 to 30% too narrow, by our tests."], "caution": "The crystal's structure or ground state is in some doubt; see the notes after the results.", "structure": {"cell": {"a": 14.022, "b": 7.134, "c": 6.563}, "sites": [["Zn", "8b", 0.1953, -0.001, 0], ["Ti", "8b", 0.1164, 0.3655, 0.2484], ["Sn", "4a", 0, 0.185, 0.7258], ["O", "4a", 0, 0.5111, 0.2429], ["O", "8b", 0.1118, 0.2232, 0.4772], ["O", "8b", 0.1163, 0.2227, 0.0284], ["O", "8b", 0.2302, 0.4872, 0.2507]], "relaxed_in": "r²SCAN", "starting_structure": "a calculated one from the Materials Project"}, "values": {"sites": {"Sn": {"isomer_shift_mm_per_s": 3.55, "quadrupole_splitting_mm_per_s": 1.35, "Vzz_1e21_V_per_m2": -16.0, "asymmetry": 0.27, "Vzz_axis": "at 26° to its shortest bond (to O)"}}}, "ground_state": {"method": "r²SCAN", "program": "dft", "energy_above_hull_meV_per_atom": 112, "magnetic_order": "none"}, "notes_on_the_results": {"notes": ["By Löwdin's projections, Sn's valence shell holds 1.75 s and 1.33 p electrons, of which the p orbital along the axis of Vzz holds 0.55 electrons, and the two across it 0.39 each on average. These counts move charge from anions to cations, so they compare only between sites with like neighbours, and to about 0.03 electron. In our tests an imbalance of under 0.2 electron followed the gradient poorly. In a few test crystals an s electron was worth about +3.6 mm/s of shift, and a p electron −0.4.", "The remaining notes are on the crystal's structure and ground state.", "The crystal's relaxation moved far from the starting structure."]}, "run_times": {"this_property": ["r²SCAN single point with electric field gradients (24 atoms, 128 k-points): 15 s on 16 vCPUs (AMD EPYC).", "r²SCAN single point (24 atoms, 128 k-points): 11 s on 16 vCPUs (AMD EPYC).", "Together these used 6.9 vCPU-minutes."]}}